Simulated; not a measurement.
{"formula": "Hf2AsTe2", "space_group": "R-3m", "property": "one free layer's structure and bands, and the energy to peel it off the crystal", "method": {"name": "r²SCAN+rVV10", "program": "dft", "known_error": "In our tests its exfoliation energies lay within the wide scatter of measurements for three crystals and 35% under the one measurement for a fourth, and of gapless layers only graphene has been compared, whose work function it put 0.3 eV too low."}, "notes": ["The layer's values leave out spin–orbit coupling.", "The shortest contact between the crystal's layers is Te–Te.", "The layer was relaxed with about 14 Å of vacuum between its images, keeping its symmetry, and wasn't tested for distortions or unstable vibrations. Its cell is converged to about 0.3% by its stress, with any steps made between relaxations in fixed cells.", "The space group and the ground state are the bulk crystal's, as are the sizes of the errors in the later notes, though their warnings about the method hold for the layer too."], "values": {"exfoliation_energy_meV_per_Å2": 22.4, "exfoliation_energy_meV_per_atom": 58, "layer_band_gap_eV": 0.0, "layer_states_at_fermi_level_per_eV_per_atom": 0.28, "layer_work_function_eV": 4.87, "layer_magnetic_order": "none", "layer_thickness_between_outermost_nuclei_Å": 6.61, "layer_strain_when_freed_percent": 0.0, "layer_spacing_in_the_crystal_Å": 9.91, "shortest_contact_between_layers_Å": 3.98}, "structure": {"free_layer": {"layer_group_in_its_standard_setting": "p-3m1", "cell": {"a": 3.876, "b": 3.876, "gamma": 120.0}, "columns": ["element", "x", "y", "height_Å"], "atoms": [["Hf", 0.6667, 0.3333, -1.503], ["Hf", 0.3333, 0.6667, 1.503], ["As", 0.0, 0.0, 0.0], ["Te", 0.3333, 0.6667, -3.307], ["Te", 0.6667, 0.3333, 3.307]], "relaxed_in": "r²SCAN+rVV10"}, "bulk_crystal": {"cell": {"a": 3.876, "c": 29.724}, "sites": [["Hf", "6c", 0, 0, 0.3839], ["As", "3a", 0, 0, 0], ["Te", "6c", 0, 0, 0.2221]], "relaxed_in": "r²SCAN+rVV10", "starting_structure": "a calculated one, made by putting other elements into a structure from the Materials Project or the Crystallography Open Database and relaxing it with the learned potential PET-OMat"}}, "ground_state": {"method": "r²SCAN+rVV10", "program": "dft", "energy_above_hull_meV_per_atom": 0, "magnetic_order": "none"}, "run_times": {"this_property": ["r²SCAN+rVV10 single point, 8 runs (5 atoms): from 10 s (196 k-points, spin-polarised, cell with vacuum) to 28 s (1,372 k-points) on 4 vCPUs (AMD EPYC), summing to 2.1 min.", "r²SCAN+rVV10 single point (5 atoms, 1,372 k-points): 25 s on 16 vCPUs (AMD EPYC).", "r²SCAN+rVV10 relaxation in a fixed cell (5 atoms, 196 k-points, cell with vacuum, 4 steps): 7 s on 16 vCPUs (AMD EPYC).", "r²SCAN+rVV10 single point with band energies (5 atoms, 196 k-points, bands at 115 k-points, cell with vacuum): 10 s on 16 vCPUs (AMD EPYC).", "Together these used 20 vCPU-minutes."]}}